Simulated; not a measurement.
{"formula": "La2Cu2GeSi", "space_group": "P-6m2", "property": "surface energy and work function", "of": {"face": "(0 0 0 1)", "terminations": ["La, with CuSi at 2.06 Å beneath it as cut", "CuGe, with La at 2.08 Å beneath it as cut"]}, "method": {"name": "r²SCAN on a slab", "program": "dft", "known_error": "In our r²SCAN tests, work functions were 0.2 eV too low on average and up to 0.7 (37 faces of 16 crystals), and five elements' mean surface energies within 21% of measurement; compounds' are untested."}, "notes": ["The surface stress is rough: in our test on one face of a metal, it went from 0.8 to 1.9 N/m with the mesh and the thickness.", "The cut breaks 19.0 La–Cu (3.23 Å) and 19.0 La–Ge (3.23 Å) bonds per nm², for the two new faces together.", "The slab's two sides differ, so its energy and stress are their means, and any pair of numbers is in the order of the terminations.", "The slab is bare and stoichiometric. A learned potential (PET-OMat) chose its cut and starting positions, from which r²SCAN relaxed it, with its middle held. A reconstruction may have been missed, and no other thickness was tried."], "structure": {"cell": {"a": 4.265, "c": 8.297}, "sites": [["La", "2g", 0, 0, 0.2489], ["Cu", "1c", "1/3", "2/3", 0], ["Cu", "1f", "2/3", "1/3", 0.5], ["Ge", "1d", "1/3", "2/3", 0.5], ["Si", "1e", "2/3", "1/3", 0]], "relaxed_in": "r²SCAN", "starting_structure": "a calculated one from the Open Quantum Materials Database", "slab": {"atoms": 12, "thickness_A": 16.6, "surface_cell": {"a": 4.27, "b": 4.27, "gamma": 120.0}}}, "values": {"mean_surface_energy_J_per_m2": 1.6, "work_function_eV": [3.2, 5.01], "mean_tensile_surface_stress_averaged_over_directions_N_per_m": 2.1, "outer_atoms_move_out_from_slab_middle_A": [{"La": -0.07}, {"Cu": 0.07, "Ge": -0.09}]}, "ground_state": {"method": "r²SCAN", "program": "dft", "energy_above_hull_meV_per_atom": 2, "magnetic_order": "none"}, "notes_on_the_results": {"notes": ["Another cut of this face gives 1.37 J/m², as the mean of its two sides."]}, "run_times": {"this_property": ["The learned potential PET-OMat, first guess at the structure, which DFT may not use (6 atoms): 8 s on 4 vCPUs (Intel Xeon).", "The learned potential PET-OMat, screening and relaxations of candidate slabs, 3 runs (at most 112 atoms): from 31 s (1 face) to 5.0 min (13 faces) on 16 vCPUs (AMD EPYC), summing to 6.4 min.", "r²SCAN relaxation in a fixed cell, 5 runs (cell with vacuum): from 12 s (12 atoms, 81 k-points, 6 steps) to 2.3 min (30 atoms, 36 k-points, 6 steps) on 16 vCPUs, summing to 4.8 min.", "r²SCAN single point, 5 runs: from 19 s (12 atoms, 832 k-points) to 39 s (24 atoms, 104 k-points, cell with vacuum) on 16 vCPUs (AMD EPYC), summing to 2.6 min.", "r²SCAN single point, 4 runs: from 18 s (6 atoms, 1,352 k-points) to 1.8 min (6 atoms, 1,560 k-points) on 4 vCPUs (AMD EPYC), summing to 3.7 min.", "Together these used 3.9 vCPU-hours.", "These runs were for 5 cuts of its faces together."]}}